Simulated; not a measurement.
{"formula": "Ge13Sb13Te32", "space_group": "P1", "property": "electric field gradients and quadrupole couplings", "method": {"name": "r²SCAN+rVV10", "program": "dft", "known_error": "In our tests on 74 crystals, 83 quadrupole couplings of various elements lay typically 10% from the measured ones, and within 25% four times in five, though small ones can be far off."}, "notes": ["The gradients are for atoms at rest. Vzz is the tensor's principal value of largest size. A coupling is the size of eQVzz/h, for the isotope's tabulated quadrupole moment Q (Stone, IAEA, INDC(NDS)-0833, 2021). A site's number counts its element's sites in the structure's order.", "Spin–orbit coupling is left out, which can move the gradients at and beside Sb and Te. In our tests it moved some heavy elements' by next to nothing, and Bi's in Bi₂Se₃ by over half."], "caution": "Some of these results are doubtful; see the notes after them.", "values": {"sites": {"Ge1": {"Vzz_1e21_V_per_m2": -4.83, "asymmetry": 0.38, "isotope": "73Ge", "quadrupole_coupling_size_MHz": 22.9, "highest_NQR_line_MHz": 3.77}, "Ge2": {"Vzz_1e21_V_per_m2": -4.49, "asymmetry": 0.3, "isotope": "73Ge", "quadrupole_coupling_size_MHz": 21.3, "highest_NQR_line_MHz": 3.52}, "Ge3": {"Vzz_1e21_V_per_m2": -4.56, "asymmetry": 0.51, "isotope": "73Ge", "quadrupole_coupling_size_MHz": 21.6, "highest_NQR_line_MHz": 3.53}, "Ge4": {"Vzz_1e21_V_per_m2": -4.44, "asymmetry": 0.57, "isotope": "73Ge", "quadrupole_coupling_size_MHz": 21.0, "highest_NQR_line_MHz": 3.41}, "Ge5": {"Vzz_1e21_V_per_m2": -2.61, "asymmetry": 0.86, "isotope": "73Ge", "quadrupole_coupling_size_MHz": 12.4, "highest_NQR_line_MHz": 1.93}, "Ge6": {"Vzz_1e21_V_per_m2": -2.52, "asymmetry": 0.47, "isotope": "73Ge", "quadrupole_coupling_size_MHz": 11.9, "highest_NQR_line_MHz": 1.96}, "Ge7": {"Vzz_1e21_V_per_m2": -3.38, "asymmetry": 0.78, "isotope": "73Ge", "quadrupole_coupling_size_MHz": 16.0, "highest_NQR_line_MHz": 2.53}, "Ge8": {"Vzz_1e21_V_per_m2": 1.29, "asymmetry": 0.8, "isotope": "73Ge", "quadrupole_coupling_size_MHz": 6.1, "highest_NQR_line_MHz": 0.962}, "Ge9": {"Vzz_1e21_V_per_m2": -5.45, "asymmetry": 0.5, "isotope": "73Ge", "quadrupole_coupling_size_MHz": 25.8, "highest_NQR_line_MHz": 4.22}, "Ge10": {"Vzz_1e21_V_per_m2": 1.84, "asymmetry": 0.71, "isotope": "73Ge", "quadrupole_coupling_size_MHz": 8.7, "highest_NQR_line_MHz": 1.39}, "Ge11": {"Vzz_1e21_V_per_m2": -1.43, "asymmetry": 0.6, "isotope": "73Ge", "quadrupole_coupling_size_MHz": 6.79, "highest_NQR_line_MHz": 1.1}, "Ge12": {"Vzz_1e21_V_per_m2": -3.38, "asymmetry": 0.71, "isotope": "73Ge", "quadrupole_coupling_size_MHz": 16.0, "highest_NQR_line_MHz": 2.56}, "Ge13": {"Vzz_1e21_V_per_m2": -2.75, "asymmetry": 0.81, "isotope": "73Ge", "quadrupole_coupling_size_MHz": 13.0, "highest_NQR_line_MHz": 2.05}, "Sb1": {"Vzz_1e21_V_per_m2": 6.06, "asymmetry": 0.5, "Vzz_axis": "towards a neighbouring Te", "isotope": "121Sb", "quadrupole_coupling_size_MHz": 79.5, "highest_NQR_line_MHz": 22.8}, "Sb2": {"Vzz_1e21_V_per_m2": -8.43, "asymmetry": 0.25, "Vzz_axis": "at 21° to its shortest bond (to Te)", "isotope": "121Sb", "quadrupole_coupling_size_MHz": 111, "highest_NQR_line_MHz": 32.8}, "Sb3": {"Vzz_1e21_V_per_m2": -6.7, "asymmetry": 0.65, "Vzz_axis": "at 39° to its shortest bond (to Te)", "isotope": "121Sb", "quadrupole_coupling_size_MHz": 87.9, "highest_NQR_line_MHz": 24.7}, "Sb4": {"Vzz_1e21_V_per_m2": 3.88, "asymmetry": 0.68, "Vzz_axis": "at 77° to its shortest bond (to Te)", "isotope": "121Sb", "quadrupole_coupling_size_MHz": 51.0, "highest_NQR_line_MHz": 14.2}, "Sb5": {"Vzz_1e21_V_per_m2": -9.93, "asymmetry": 0.23, "Vzz_axis": "at 35° to its shortest bond (to Te)", "isotope": "121Sb", "quadrupole_coupling_size_MHz": 130, "highest_NQR_line_MHz": 38.7}, "Sb6": {"Vzz_1e21_V_per_m2": -3.03, "asymmetry": 0.71, "Vzz_axis": "at 42° to its shortest bond (to Te)", "isotope": "121Sb", "quadrupole_coupling_size_MHz": 39.7, "highest_NQR_line_MHz": 11.0}, "Sb7": {"Vzz_1e21_V_per_m2": 5.18, "asymmetry": 0.07, "Vzz_axis": "at 71° to its shortest bond (to Te)", "isotope": "121Sb", "quadrupole_coupling_size_MHz": 68.1, "highest_NQR_line_MHz": 20.4}, "Sb8": {"Vzz_1e21_V_per_m2": -7.24, "asymmetry": 0.3, "Vzz_axis": "at 47° to its shortest bond (to Te)", "isotope": "121Sb", "quadrupole_coupling_size_MHz": 95.0, "highest_NQR_line_MHz": 28.0}, "Sb9": {"Vzz_1e21_V_per_m2": -7.47, "asymmetry": 0.82, "Vzz_axis": "at 13° to its shortest bond (to Te)", "isotope": "121Sb", "quadrupole_coupling_size_MHz": 98.1, "highest_NQR_line_MHz": 26.7}, "Sb10": {"Vzz_1e21_V_per_m2": -2.82, "asymmetry": 0.56, "Vzz_axis": "at 56° to its shortest bond (to Te)", "isotope": "121Sb", "quadrupole_coupling_size_MHz": 37.0, "highest_NQR_line_MHz": 10.5}, "Sb11": {"Vzz_1e21_V_per_m2": 7.48, "asymmetry": 0.56, "Vzz_axis": "at 78° to its shortest bond (to Te)", "isotope": "121Sb", "quadrupole_coupling_size_MHz": 98.3, "highest_NQR_line_MHz": 28.0}, "Sb12": {"Vzz_1e21_V_per_m2": -12.7, "asymmetry": 0.4, "Vzz_axis": "at 22° to its shortest bond (to Te)", "isotope": "121Sb", "quadrupole_coupling_size_MHz": 166, "highest_NQR_line_MHz": 48.5}, "Sb13": {"Vzz_1e21_V_per_m2": -7.13, "asymmetry": 0.42, "Vzz_axis": "towards a neighbouring Te", "isotope": "121Sb", "quadrupole_coupling_size_MHz": 93.6, "highest_NQR_line_MHz": 27.2}, "Te1": {"Vzz_1e21_V_per_m2": -50.2, "asymmetry": 0.4}, "Te2": {"Vzz_1e21_V_per_m2": 13.8, "asymmetry": 0.43}, "Te3": {"Vzz_1e21_V_per_m2": -34.5, "asymmetry": 0.83}, "Te4": {"Vzz_1e21_V_per_m2": 14.1, "asymmetry": 0.83}, "Te5": {"Vzz_1e21_V_per_m2": 6.22, "asymmetry": 0.39}, "Te6": {"Vzz_1e21_V_per_m2": -30.1, "asymmetry": 0.42}, "Te7": {"Vzz_1e21_V_per_m2": -40.5, "asymmetry": 0.44}, "Te8": {"Vzz_1e21_V_per_m2": -56.3, "asymmetry": 0.33}, "Te9": {"Vzz_1e21_V_per_m2": -8.09, "asymmetry": 0.73}, "Te10": {"Vzz_1e21_V_per_m2": 25.3, "asymmetry": 0.81}, "Te11": {"Vzz_1e21_V_per_m2": -21.6, "asymmetry": 0.71}, "Te12": {"Vzz_1e21_V_per_m2": 15.0, "asymmetry": 0.43}, "Te13": {"Vzz_1e21_V_per_m2": -20.0, "asymmetry": 0.91}, "Te14": {"Vzz_1e21_V_per_m2": -15.3, "asymmetry": 0.69}, "Te15": {"Vzz_1e21_V_per_m2": -33.7, "asymmetry": 0.47}, "Te16": {"Vzz_1e21_V_per_m2": 22.0, "asymmetry": 0.92}, "Te17": {"Vzz_1e21_V_per_m2": -36.0, "asymmetry": 0.4}, "Te18": {"Vzz_1e21_V_per_m2": -37.7, "asymmetry": 0.68}, "Te19": {"Vzz_1e21_V_per_m2": -34.1, "asymmetry": 0.17}, "Te20": {"Vzz_1e21_V_per_m2": -34.3, "asymmetry": 0.87}, "Te21": {"Vzz_1e21_V_per_m2": -60.5, "asymmetry": 0.11}, "Te22": {"Vzz_1e21_V_per_m2": -44.9, "asymmetry": 0.27}, "Te23": {"Vzz_1e21_V_per_m2": -30.7, "asymmetry": 0.91}, "Te24": {"Vzz_1e21_V_per_m2": -16.3, "asymmetry": 0.76}, "Te25": {"Vzz_1e21_V_per_m2": -34.4, "asymmetry": 0.96}, "Te26": {"Vzz_1e21_V_per_m2": 13.2, "asymmetry": 0.18}, "Te27": {"Vzz_1e21_V_per_m2": 3.55, "asymmetry": 0.77}, "Te28": {"Vzz_1e21_V_per_m2": 12.2, "asymmetry": 0.29}, "Te29": {"Vzz_1e21_V_per_m2": 12.2, "asymmetry": 1.0}, "Te30": {"Vzz_1e21_V_per_m2": -50.4, "asymmetry": 0.49}, "Te31": {"Vzz_1e21_V_per_m2": 22.1, "asymmetry": 0.81}, "Te32": {"Vzz_1e21_V_per_m2": -28.2, "asymmetry": 0.52}}}, "structure": {"cell": {"a": 12.142, "b": 12.187, "c": 12.191, "alpha": 88.26, "beta": 89.83, "gamma": 89.71}, "sites": [["Ge", "1a", 0, 0, 0], ["Ge", "1a", -0.0006, 0.0104, 0.4867], ["Ge", "1a", 0.2405, 0.7397, 0.9932], ["Ge", "1a", 0.2627, 0.0073, 0.7356], ["Ge", "1a", 0.258, 0.4947, 0.7326], ["Ge", "1a", 0.2688, 0.5014, 0.2385], ["Ge", "1a", 0.4902, 0.5019, 0.4904], ["Ge", "1a", 0.4968, 0.722, 0.2219], ["Ge", "1a", 0.4978, 0.5011, 0.0015], ["Ge", "1a", 0.7593, 0.9951, 0.7311], ["Ge", "1a", 0.7632, 0.2457, 0.4839], ["Ge", "1a", 0.7735, 0.4943, 0.2368], ["Ge", "1a", 0.9938, 0.5024, 0.4897], ["Sb", "1a", 0.0084, 0.2434, 0.7067], ["Sb", "1a", 0.2511, 0.0118, 0.241], ["Sb", "1a", 0.2421, 0.7248, 0.4871], ["Sb", "1a", 0.2457, 0.2464, 0.9934], ["Sb", "1a", 0.4933, 0.0161, 0.4907], ["Sb", "1a", 0.4969, 0.0018, 0.9916], ["Sb", "1a", 0.5028, 0.2521, 0.7068], ["Sb", "1a", 0.7333, 0.7366, 0.994], ["Sb", "1a", 0.7423, 0.7376, 0.4954], ["Sb", "1a", 0.748, 0.2492, 0.9961], ["Sb", "1a", 0.7636, 0.0058, 0.2359], ["Sb", "1a", 0.9925, 0.4975, -0.0001], ["Sb", "1a", 0.9961, 0.7365, 0.72], ["Te", "1a", 0.0001, 0.9675, 0.2214], ["Te", "1a", -0.003, 0.9872, 0.7166], ["Te", "1a", 0.0019, 0.4853, 0.7152], ["Te", "1a", 0.0043, 0.7377, 0.9692], ["Te", "1a", 0.2436, 0.9794, 0.9701], ["Te", "1a", 0.2408, 0.9876, 0.4786], ["Te", "1a", 0.2536, 0.2311, 0.7156], ["Te", "1a", 0.2435, 0.2431, 0.2272], ["Te", "1a", 0.2566, 0.4822, 0.4693], ["Te", "1a", 0.2562, 0.7241, 0.7215], ["Te", "1a", 0.2519, 0.7281, 0.2151], ["Te", "1a", 0.2579, 0.49, 0.9692], ["Te", "1a", 0.4985, 0.4885, 0.7144], ["Te", "1a", 0.4979, 0.4844, 0.222], ["Te", "1a", 0.4951, 0.7289, 0.967], ["Te", "1a", 0.4983, 0.729, 0.4641], ["Te", "1a", 0.4978, 0.9763, 0.225], ["Te", "1a", 0.4956, 0.9768, 0.7224], ["Te", "1a", 0.5012, 0.2405, 0.9708], ["Te", "1a", 0.5034, 0.2462, 0.4654], ["Te", "1a", 0.7367, 0.2388, 0.2284], ["Te", "1a", 0.7464, 0.488, 0.9642], ["Te", "1a", 0.7467, 0.7252, 0.2244], ["Te", "1a", 0.7546, 0.2298, 0.7135], ["Te", "1a", 0.7497, 0.7324, 0.7241], ["Te", "1a", 0.7596, 0.4821, 0.4671], ["Te", "1a", 0.7545, 0.988, 0.968], ["Te", "1a", 0.7529, 0.9919, 0.4762], ["Te", "1a", 0.9972, 0.234, 0.4653], ["Te", "1a", 0.9999, 0.4769, 0.227], ["Te", "1a", 0.9966, 0.7299, 0.4651], ["Te", "1a", 0.9999, 0.2291, 0.9689]], "relaxed_in": "r²SCAN+rVV10", "starting_structure": "a calculated one from the Materials Project"}, "ground_state": {"method": "r²SCAN+rVV10", "program": "dft", "energy_above_hull_meV_per_atom": 66, "magnetic_order": "none"}, "notes_on_the_results": {"notes": ["At Sb1, a coarser mesh of k-points changes the gradient by 7%.", "At Sb2, a coarser mesh of k-points changes the gradient by 7%.", "At Sb4, a coarser mesh of k-points changes the gradient by 6%.", "At Sb6, a coarser mesh of k-points changes the gradient by 14%.", "At Sb7, a coarser mesh of k-points changes the gradient by 6%.", "At Sb9, a coarser mesh of k-points changes the gradient by 6%.", "At Sb10, a coarser mesh of k-points changes the gradient by 8%.", "At Sb11, a coarser mesh of k-points changes the gradient by 8%.", "By Löwdin's projections, Sb12's p orbital along the axis of Vzz holds 1.00 electrons, and the two across it 0.93 each on average; Sb2's p orbital along the axis of Vzz holds 0.98 electrons, and the two across it 0.93 each on average; Sb5's p orbital along the axis of Vzz holds 1.01 electrons, and the two across it 0.93 each on average. These counts move charge from anions to cations, so they compare only between sites with like neighbours, and to about 0.03 electron. In our tests an imbalance of under 0.2 electron followed the gradient poorly.", "At Ge1, Ge2, Ge3, Ge4, Ge5, Ge6, Ge7, Ge8, Ge9, Ge10, Ge11, Ge12, Ge13, Te1, Te2, Te3, Te4, Te5, Te6, Te7, Te8, Te9, Te10, Te11, Te12, Te13, Te14, Te15, Te16, Te17, Te18, Te19, Te20, Te21, Te22, Te23, Te24, Te25, Te26, Te27, Te28, Te29, Te30, Te31 and Te32, a coarser mesh of k-points may change the gradient by up to a quarter, or by 0.04 × 10²¹ V/m² where it is small.", "Where the asymmetry is near 1, Vzz's sign and axis say little."]}, "run_times": {"this_property": ["r²SCAN+rVV10 single point with electric field gradients, 2 runs (58 atoms): 3.8 min (36 k-points) and 22 min (54 k-points) on 16 vCPUs.", "r²SCAN+rVV10 single point (58 atoms, 48 k-points): 25 min on 16 vCPUs (Intel Xeon).", "Together these used 13 vCPU-hours."]}}